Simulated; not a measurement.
{"formula": "VPd3", "space_group": "I4/mmm", "property": "surface energy and work function", "of": {"face": "(1 0 1)", "terminations": ["Pd, with Pd at 0.86 Å and V at 1.73 Å beneath it as cut", "Pd, with V at 0.86 Å beneath it as cut"]}, "method": {"name": "r²SCAN on a slab", "program": "dft", "known_error": "In our r²SCAN tests on four faces of Fe and Ni, work functions were 0.25 to 1.0 eV too low, and Fe's mean surface energy matched measurement; other magnets' are untested."}, "notes": ["The slab was started in the crystal's magnetic order, and no other was tried at the face.", "The surface stress is rough: in our test on one face of a metal, it went from 0.8 to 1.9 N/m with the mesh and the thickness.", "The moments are sizes, for each element's outermost atoms, however deep those lie. Each is within a sphere whose radius is about 0.4 of its atom's shortest bond, so a change in that bond at the face changes the value by that alone.", "The cut breaks 35.7 Pd–Pd (2.72 to 2.74 Å) and 23.8 V–Pd (2.72 to 2.74 Å) bonds per nm², for the two new faces together.", "The slab's two sides differ, so its energy and stress are their means, and any pair of numbers is in the order of the terminations.", "The slab is bare and stoichiometric. A learned potential (PET-OMat) chose its cut and starting positions, from which r²SCAN relaxed it, with its middle held. A reconstruction may have been missed, and no other thickness was tried.", "The remaining notes are on the crystal's structure and ground state.", "r²SCAN can give a metal moments that are too large, or that the real one lacks, and can choose the wrong order."], "values": {"mean_surface_energy_J_per_m2": 2.08, "work_function_eV": [4.62, 4.19], "mean_tensile_surface_stress_averaged_over_directions_N_per_m": 1.8, "outer_atoms_move_out_from_slab_middle_A": [{"Pd": -0.08}, {"Pd": -0.01}], "moment_within_spheres_of_topmost_atoms_μB": [{"V": 1.72}, {"V": 1.96}], "their_moment_within_spheres_in_the_crystal_μB": [{"V": 1.61}, {"V": 1.61}]}, "structure": {"cell": {"a": 3.849, "c": 7.826}, "sites": [["V", "2a", 0, 0, 0], ["Pd", "2b", 0, 0, 0.5], ["Pd", "4d", 0, 0.5, 0.25]], "relaxed_in": "r²SCAN", "starting_structure": "a measured one from the Crystallography Open Database", "slab": {"atoms": 24, "thickness_A": 10.4, "surface_cell": {"a": 4.77, "b": 7.23, "gamma": 103.2}}}, "ground_state": {"method": "r²SCAN", "program": "dft", "energy_above_hull_meV_per_atom": 0, "magnetic_order": "antiferromagnetic"}, "notes_on_the_results": {"notes": ["Another cut of this face gives 2.07 J/m²."]}, "run_times": {"this_property": ["The learned potential PET-OMat, screening and relaxations of candidate slabs, 3 runs (at most 96 atoms): from 23 s (1 face) to 2.0 min (13 faces) on 16 vCPUs (Intel Xeon), summing to 2.9 min.", "r²SCAN relaxation in a fixed cell, 4 runs (spin-polarised, cell with vacuum): from 8.6 min (24 atoms, 56 k-points, 4 steps) to 41 min (24 atoms, 49 k-points, 4 steps) on 16 vCPUs (AMD EPYC), summing to 89 min.", "r²SCAN relaxation in a fixed cell (24 atoms, 40 k-points, spin-polarised, cell with vacuum, 4 steps): 47 min on 32 vCPUs (AMD EPYC).", "r²SCAN single point, 7 runs (spin-polarised): from 1.7 min (8 atoms, 1,824 k-points) to 30 min (24 atoms, 96 k-points, cell with vacuum) on 16 vCPUs (AMD EPYC), summing to 52 min.", "r²SCAN single point, 2 runs (spin-polarised, cell with vacuum): 23 min (24 atoms, 100 k-points) and 35 min (48 atoms, 48 k-points) on 32 vCPUs (Intel Xeon).", "r²SCAN relaxation in a fixed cell, with its SCF unconverged, 2 runs (24 atoms, spin-polarised, cell with vacuum): 13 min (49 k-points) and 20 min (40 k-points) on 16 vCPUs (AMD EPYC).", "r²SCAN single point, with its SCF unconverged (24 atoms, 100 k-points, spin-polarised, cell with vacuum): 14 min on 16 vCPUs (AMD EPYC).", "r²SCAN single point, with its SCF unconverged (48 atoms, 48 k-points, spin-polarised, cell with vacuum): 17 min on 32 vCPUs (AMD EPYC).", "r²SCAN single point, out of memory (48 atoms, 48 k-points, spin-polarised, cell with vacuum): 2 s on 32 vCPUs (Intel Xeon).", "Together these used 115 vCPU-hours.", "These runs were for 5 cuts of its faces together."]}}